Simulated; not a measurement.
{"material": "amorphous Ge₃₀As₂₁Se₄₉", "family": "selector and phase-change alloys", "design": {"base": "Se", "second": "Ge", "second_percent": 30, "third": "As", "third_percent": 21, "fourth": null, "fourth_percent": 0}, "nominal_atomic_percent": {"As": 21.0, "Ge": 30.0, "Se": 49.0}, "method": "One cell of this glass, which learned potentials quenched from the melt and DFT then relaxed. One cell's values scatter about the glass's. The melts were cooled under a load, which was chosen to bring six trial glasses near their measured densities. So fast a quench leaves more disorder than a real glass has, and the composition may really crystallise or unmix. VASP then calculated the cells in r²SCAN+rVV10 at one k-point, without spin. A cell counts as relaxed if no force is over 0.15 eV/Å. A learned potential proposes how the ions follow a strain or a field, and directions in which it slides are pinned. That can leave one cell's modulus a fifth too high. The moduli are Voigt's averages, an upper bound. Neighbours are counted within 0.4 Å of the sum of their covalent radii but not across four-membered rings, and their means are over the atoms. The mean bond length averages each kind of bond's median. The formation energy is from the elements' crystals and molecules, whose runs had their own cutoff and k-meshes, with no correction. The electrons' responses are plain r²SCAN's. The spectrum is of independent electrons on a finer mesh, with the empty bands raised by HSE06's shift. Tauc's line is fitted where α is 100,000 to 400,000 per cm. The index is at 1550 nm, from that spectrum alone. The index leaves out the defects' absorption, below the Tauc gap or under 0.25 eV in r²SCAN. A nearly gapless cell's index can be a fifth from the others'.", "check_against_measurements": {"summary": "Against measurements on chalcogenide films and glasses, this method's mean error, and its root-mean-square error in a change, were: density 3% low and 4% (32 cases, and 1 with no value); Young's modulus 14% low and 20% (32 cases); index 7% high and 11% (18 cases); dielectric constant κ 4% high and 24% (8 cases, and 2 with no value); Tauc gap 22% low and 29% (27 cases). Over amorphous materials of all sorts, they were 1% high and 2% for 50 bond lengths, and 1% high and 13% for 53 coordination numbers. Between like materials the Tauc gap did no better than predicting no change. There were too few cases to judge dielectric constant κ. No formation energy or thermal conductivity was compared.", "properties": {"density": {"bar": "met", "least_change_taken_as_resolved": "10%"}, "Young's modulus": {"bar": "missed, with an error in a change of 20%, against a bar of 13% and 44% for predicting no change", "least_change_taken_as_resolved": "22%"}, "refractive index": {"bar": "missed, with an error in a change of 11%, against a bar of 3.5% and 22% for predicting no change", "least_change_taken_as_resolved": "13%"}, "mean bond length": {"bar": "missed, with an error in a change of 2.7% among films, against a bar of 2% and 22% for predicting no change", "least_change_taken_as_resolved": "4%"}, "mean coordination number": {"bar": "missed, with an error in a change of 13% (15% among films), against a bar of 10% and 69% for predicting no change", "least_change_taken_as_resolved": "17%"}}, "failed": {"Tauc gap, between like materials": "an error in a change of 29%, against a bar of 9% and 24% for predicting no change"}}, "atoms_in_the_cell": {"As": 22, "Ge": 31, "Se": 51}, "density_g_per_cm3": 4.462, "youngs_modulus_gpa": 23.335, "mean_coordination": 2.808, "mean_bond_length_angstrom": 2.421, "formation_energy_ev_per_atom": -0.117, "static_dielectric_constant": 11.474, "refractive_index": 2.911, "tauc_gap_ev": 1.402, "bulk_modulus_gpa": 17.375, "shear_modulus_gpa": 9.143, "electronic_dielectric_constant": 8.132, "hse06_gap_between_levels_at_gamma_ev": 0.988, "failures": [], "structure_from_the_learned_potential": {"cubic_cell_side_angstrom": 14.295, "positions_angstrom": {"As": [[11.827, 6.937, 10.592], [2.602, 7.634, 3.881], [9.585, 8.48, 13.951], [4.435, 3.322, 0.131], [9.886, 6.307, 2.687], [8.375, 13.766, 0.074], [0.653, 2.096, 1.437], [8.064, 10.2, 0.559], [2.133, 11.887, 9.507], [9.41, 14.265, 9.522], [8.962, 2.769, 0.804], [10.422, 9.317, 5.712], [11.397, 11.455, 4.944], [10.594, 2.68, 6.912], [11.364, 1.524, 3.614], [12.321, 8.953, 11.994], [4.989, 5.484, 13.367], [4.349, 9.276, 4.547], [3.248, 11.334, 5.396], [9.561, 1.339, 13.168], [4.104, 6.118, 2.372], [12.023, 3.401, 5.075]], "Ge": [[6.496, 7.86, 9.858], [13.191, 7.31, 8.544], [11.407, 1.202, 8.664], [11.228, 8.162, 3.661], [12.63, 8.553, 6.448], [1.384, 12.481, 1.603], [2.471, 2.744, 7.826], [5.026, 9.83, 2.291], [11.105, 12.341, 7.239], [1.266, 11.65, 11.856], [0.406, 10.25, 8.797], [4.693, 11.945, 13.663], [1.957, 0.904, 5.514], [11.299, 2.927, 1.587], [4.483, 5.084, 5.643], [5.432, 2.496, 12.19], [8.108, 2.15, 6.363], [7.808, 1.887, 9.711], [1.797, 8.953, 0.307], [9.939, 11.228, 1.819], [10.036, 4.911, 4.706], [10.352, 4.653, 8.451], [12.77, 10.62, 10.268], [5.628, 11.132, 8.438], [13.624, 0.727, 3.004], [1.979, 5.345, 1.259], [4.847, 8.048, 6.988], [13.853, 4.068, 9.855], [7.804, 7.428, 12.672], [3.199, 12.849, 3.337], [4.81, 13.51, 10.777]], "Se": [[5.658, 14.153, 13.011], [0.636, 4.06, 2.747], [7.219, 8.948, 2.401], [2.541, 6.472, 5.972], [1.422, 9.317, 12.29], [13.393, 5.069, 7.748], [10.135, 9.909, 12.138], [4.683, 3.461, 7.343], [0.322, 13.686, 4.763], [13.571, 5.641, 11.617], [9.283, 12.083, 3.951], [7.097, 9.286, 7.972], [8.432, 6.659, 10.487], [4.321, 4.056, 3.539], [8.035, 0.917, 1.99], [2.265, 3.955, 13.608], [12.377, 2.316, 10.525], [13.34, 12.472, 11.69], [1.899, 3.601, 9.96], [14.099, 10.494, 6.515], [10.751, 10.741, 9.016], [7.801, 3.843, 8.369], [10.668, 13.007, 0.409], [4.166, 8.736, 0.347], [2.564, 0.371, 7.737], [0.446, 7.04, 0.64], [8.023, 2.79, 11.971], [9.864, 6.268, 6.645], [8.986, 13.45, 7.311], [4.557, 6.822, 9.114], [8.095, 3.589, 4.391], [3.704, 10.119, 9.439], [1.115, 3.089, 5.917], [13.302, 7.309, 4.512], [6.066, 8.907, 11.935], [13.422, 13.175, 1.497], [12.994, 2.333, 0.014], [7.237, 5.686, 14.163], [5.318, 12.226, 6.299], [3.737, 0.799, 3.915], [5.226, 4.624, 11.13], [6.309, 6.51, 5.71], [2.306, 12.982, 13.66], [12.855, 13.815, 7.876], [5.434, 1.398, 9.753], [5.204, 12.251, 1.911], [11.832, 9.781, 1.982], [1.021, 10.207, 2.128], [6.801, 12.285, 10.097], [11.712, 5.297, 1.522], [1.117, 7.997, 9.043]]}}, "structure_relaxed_by_dft": {"cubic_cell_side_angstrom": 14.342, "positions_angstrom": {"As": [[11.866, 7.0, 10.628], [2.62, 7.817, 4.027], [9.594, 8.384, 13.999], [4.012, 3.363, 14.306], [9.858, 6.42, 2.749], [8.576, 13.714, 14.107], [0.618, 2.327, 1.524], [8.113, 10.154, 0.561], [2.266, 11.937, 9.591], [9.597, 14.324, 9.574], [9.024, 2.654, 0.592], [10.528, 9.378, 5.752], [11.531, 11.497, 4.946], [10.705, 2.713, 6.911], [11.354, 1.618, 3.633], [12.37, 9.007, 12.055], [4.875, 5.241, 12.989], [4.512, 9.362, 4.682], [3.369, 11.414, 5.517], [9.83, 1.275, 13.002], [3.99, 6.284, 2.412], [12.098, 3.505, 5.065]], "Ge": [[6.486, 7.72, 9.988], [13.257, 7.382, 8.604], [11.548, 1.218, 8.645], [11.3, 8.188, 3.703], [12.734, 8.605, 6.498], [1.492, 12.728, 1.717], [2.506, 2.777, 7.872], [4.988, 9.906, 2.319], [11.221, 12.38, 7.25], [1.324, 11.791, 11.942], [0.473, 10.328, 8.884], [4.792, 12.321, 13.558], [1.98, 0.934, 5.554], [11.254, 2.975, 1.573], [4.415, 5.084, 5.621], [3.931, 1.984, 12.128], [8.248, 2.068, 6.273], [7.87, 1.775, 9.736], [1.754, 9.134, 0.41], [10.014, 11.184, 1.807], [10.061, 4.955, 4.716], [10.326, 4.656, 8.502], [12.867, 10.699, 10.339], [5.767, 11.081, 8.635], [13.636, 0.851, 3.015], [1.78, 5.614, 1.378], [4.808, 7.973, 7.121], [13.931, 4.148, 9.839], [7.726, 7.288, 12.835], [3.382, 12.963, 3.409], [5.057, 13.579, 10.803]], "Se": [[5.773, 0.232, 13.043], [0.48, 4.265, 2.882], [7.172, 8.926, 2.38], [2.501, 6.505, 6.024], [1.384, 9.466, 12.426], [13.406, 5.141, 7.749], [10.065, 9.753, 12.091], [4.702, 3.457, 7.307], [0.359, 13.786, 4.695], [13.648, 5.701, 11.626], [9.4, 12.112, 3.934], [7.099, 9.139, 8.078], [8.251, 6.322, 10.688], [4.193, 4.154, 3.486], [8.142, 0.724, 1.73], [1.883, 4.339, 13.726], [12.562, 2.314, 10.503], [13.433, 12.594, 11.745], [1.957, 3.822, 9.931], [14.222, 10.537, 6.573], [10.885, 10.776, 9.035], [7.867, 3.705, 8.295], [10.803, 12.858, 0.301], [4.097, 8.774, 0.382], [2.525, 0.386, 7.804], [0.257, 7.348, 0.82], [8.1, 2.59, 11.962], [9.843, 6.282, 6.677], [9.117, 13.495, 7.367], [4.585, 6.632, 9.206], [8.185, 3.562, 4.307], [3.8, 10.106, 9.61], [1.111, 3.109, 5.985], [13.37, 7.329, 4.559], [6.146, 8.895, 12.005], [13.548, 13.373, 1.436], [13.04, 2.486, 0.062], [6.93, 5.593, 14.251], [5.428, 12.257, 6.53], [3.849, 0.866, 4.046], [5.317, 3.772, 11.117], [6.257, 6.505, 5.723], [2.351, 13.186, 13.708], [12.992, 13.844, 7.859], [5.681, 1.009, 9.23], [5.275, 12.331, 1.901], [11.919, 9.765, 1.991], [1.117, 10.435, 2.241], [7.04, 12.159, 10.28], [11.603, 5.364, 1.466], [1.146, 8.054, 9.117]]}}, "run_times": ["melt and quench on a learned NEP in LAMMPS, and an anneal on PET-MAD-S 1.6, 6 runs (96 to 104 atoms): 1,106 to 1,246 s each on 4 vCPUs (AMD EPYC, Intel Xeon).", "r²SCAN+rVV10 relaxation in VASP, 6 runs (96 to 104 atoms): 386 to 1,347 s each on 16 vCPUs (AMD EPYC, Intel Xeon).", "r²SCAN response to a field in VASP, 4 runs (96 to 104 atoms): 1,701 to 4,171 s each on 16 vCPUs (AMD EPYC, Intel Xeon).", "r²SCAN+rVV10 force constants in VASP, 4 runs (96 to 104 atoms): 495 to 1,031 s each on 16 vCPUs (AMD EPYC, Intel Xeon).", "r²SCAN+rVV10 elastic constants in VASP, 6 runs (96 to 104 atoms): 657 to 1,148 s each on 16 vCPUs (AMD EPYC, Intel Xeon).", "HSE06 levels in VASP, 4 runs (96 to 104 atoms): 161 to 237 s each on 16 vCPUs (AMD EPYC).", "r²SCAN optical spectrum in VASP, 4 runs (96 to 104 atoms): 403 to 677 s each on 16 vCPUs (AMD EPYC, Intel Xeon)."]}